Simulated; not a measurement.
{"formula": "Rb8Co3O8", "space_group": "C2/m", "property": "band gap", "method": {"name": "HSE06, without phonons or spin–orbit coupling", "program": "dft", "known_error": "In our tests on 44 magnetic insulators of 3d metals, HSE06 missed the measured gap, mostly an edge of absorption, by 0.7 eV on average, and was usually too wide."}, "notes": ["The least direct gap is taken within one spin.", "Excitations within a partly filled d shell can absorb light far below this gap.", "The remaining notes are on the crystal's structure and ground state.", "r²SCAN+U can choose the wrong magnetic order, or give one to a crystal that really has none."], "caution": "The crystal's structure or ground state is in some doubt; see the notes after the results.", "values": {"band_gap_eV": 3.08, "gap_type": "between opposite spins", "valence_top_at": "Γ", "conduction_bottom_at": "Γ", "least_direct_gap_eV": 3.4, "least_direct_gap_at": "Γ", "sizes_of_the_largest_moments_within_atomic_spheres_μB": {"Co": 2.72, "O": 0.34}}, "structure": {"cell": {"a": 20.187, "b": 5.692, "c": 8.159, "beta": 107.56}, "sites": [["Rb", "4i", 0.1065, 0, 0.4496], ["Rb", "4i", 0.1708, 0, 0.963], ["Rb", "4i", 0.3037, 0, 0.7081], ["Rb", "4i", 0.472, 0, 0.2593], ["Co", "2a", 0, 0, 0], ["Co", "4i", 0.3124, 0, 0.3029], ["O", "4i", 0.0197, 0, 0.81], ["O", "4i", 0.2285, 0, 0.3292], ["O", "4i", 0.322, 0, 0.095], ["O", "4i", 0.388, 0, 0.4846]], "relaxed_in": "r²SCAN+U (U = 2.3 eV on Co)", "starting_structure": "a calculated one from the Alexandria database"}, "ground_state": {"method": "r²SCAN+U", "program": "dft", "energy_above_hull_meV_per_atom": 6, "band_gap_eV": 1.97, "magnetic_order": "ferromagnetic", "kind_of_order_is_decided_in_this_method": false}, "notes_on_the_results": {"notes": ["The valence top is in the majority spin, and the conduction bottom in the other.", "The remaining notes are on the crystal's structure and ground state.", "The magnetic order is undecided, since the lowest states are too close to rank with confidence."]}, "run_times": {"this_property": ["HSE06 single point with band energies (19 atoms, 20 k-points, bands at 5 k-points, spin-polarised): 44 s on 16 vCPUs (AMD EPYC)."]}}